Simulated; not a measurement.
{"material": "amorphous TiO₂", "defect": "Cd in place of Ti", "method": "These results are calculated by density functional theory, in the hybrid HSE06 unless a key names another functional. The film is modelled by 6 periodic cells, with no surface, which were chosen from 8 for a low energy and a wide gap. First the learned potential PET-MAD-S 1.6 quenched them from the melt at about 50 K/ps, with springs to keep hot anions from pairing. r²SCAN then aged each by keeping whichever of over 100 local disturbances lowered it, and r²SCAN+rVV10 relaxed it to zero stress. Plain r²SCAN then relaxed its atoms once more. Each site is a random Ti atom of a cell. The film only relaxes about the defect, and isn't melted or annealed with it, so an impurity that was there during growth may be bonded otherwise. Our plane-wave PAW DFT code relaxed each charge at fixed volume and spin, first in r²SCAN (500 eV) from distorted starts and from the neighbouring charges' structures, and then in HSE06 (450 eV) from the best of those, at Γ. Spin–orbit coupling and zero-point motion are left out. Charged cells have Kumagai and Oba's correction, and vertical levels that of Gake et al., both in our own code, with the film's dielectric constants from perturbation theory in r²SCAN, at Γ in one to three of its cells.", "known_error": "In our tests, mostly on vacancies, H and main-group guests in oxides and nitrides, a site's thermodynamic level in HSE06 moved by 0.05 eV in VASP at the same structures (root mean square), by 0.2 in a cell four times as large, and by 0.2 with 60% more starts, which moved a mean of six sites by 0.1. Most hardly moved, and a few by 1 eV or more. Those starts moved HSE06's vertical levels by 0.4 eV, and formation energies in both HSE06 and r²SCAN by 0.2, apart from two sites in Si₃N₄. Where we compared them, HSE06's gaps of such cells lay from about 1.5 eV under measured ones (SiO₂ and AlN) to about 1 over (Nb₂O₅), so whether a level near an edge is in a real film's gap isn't settled.", "check_against_measurements": "In HSE06, eleven vertical levels in amorphous oxides were 0.9 eV from measured absorption, photoemission and detrapping energies (root mean square), which misses our bar of 0.6, though an absorption also has the attraction that these leave out. The error in a change was 1.2 eV, against 2.1 for predicting none. HSE06's thermodynamic levels in two silicate glasses failed against redox potentials in melts: under 80% of pairs were in order, and changes were worse than predicting none. A melt compensates each charge and these cells don't, and the errors follow the defect's charge, by about 1 eV for each unit.", "definitions": "A level is the Fermi level at which two relaxed charges are equal in energy, whatever barrier lies between them. A vertical level keeps the atoms of its first charge, and has no attraction between electron and hole. Each method's edges are its own highest filled and lowest empty levels of the same cell with nothing added. They can be tail states, and they and the film's own traps can lie on the miscoordinated atoms that a fast quench leaves. U is the level at which a charge gains an electron less that at which it loses one. It is given only at sites where every carrier is on or beside the defect, and the spin on the Cd changes in both steps with no bond between anions made or broken, so its mean needn't be the difference of the mean levels. A carrier counts as spread if under about half of it lies in a sphere of 15 atoms' volume. So small a cell can't hold a shallow, hydrogen-like state. A state with no unpaired electron is spin-restricted. Each method has its own state of each charge, which is the lowest that it found, except that one with a spread carrier has to be 0.7 eV lower to count, and one with a carrier trapped elsewhere 0.5 eV. Charges that weren't tried can be lower, as the film itself can trap further carriers. A bond is any contact within 0.45 Å of the covalent radii's sum that no third atom bridges at over 80°. Formation energies have the Fermi level at the method's own valence edge, and exchange atoms with hcp Cd and ω-Ti. They leave out what the glass itself gained, where undoing the defect shows a gain. If the Cd held all the change, its formal valence would be the charge plus 4.", "charges_tried": ["0", "−1", "−2"], "sites": 6, "levels": [{"charges": "0/−1", "above_valence_edge_in_hse06_ev": {"mean": 2.44, "standard_deviation": 0.09, "sites": 6}, "below_conduction_edge_in_hse06_ev": {"mean": 1.8, "standard_deviation": 0.12, "sites": 6}, "above_valence_edge_by_site_in_hse06_ev": [2.4, 2.32, 2.52, 2.41, 2.4, 2.58], "above_valence_edge_where_all_carriers_are_on_or_beside_the_defect_in_hse06_ev": {"mean": 2.36, "standard_deviation": 0.06, "sites": 2}, "above_valence_edge_in_r2scan_ev": {"mean": 1.6, "standard_deviation": 0.21, "sites": 6}, "notes_on_hse06": ["At 4 of the 6 sites a carrier lies mainly on the film's atoms beyond the defect's first neighbours at charge −1, in a trap that the film has anyway or that the defect made.", "At 2 of the 6 sites the spin changes on the atoms beside the Cd, and hardly on the Cd itself."]}, {"charges": "−1/−2", "above_valence_edge_in_hse06_ev": {"mean": 1.35, "standard_deviation": 0.24, "sites": 6}, "below_conduction_edge_in_hse06_ev": {"mean": 2.89, "standard_deviation": 0.25, "sites": 6}, "above_valence_edge_by_site_in_hse06_ev": [0.97, 1.27, 1.57, 1.59, 1.25, 1.44], "above_valence_edge_where_all_carriers_are_on_or_beside_the_defect_in_hse06_ev": {"mean": 1.12, "standard_deviation": 0.21, "sites": 2}, "above_valence_edge_in_r2scan_ev": {"mean": 0.6, "standard_deviation": 0.22, "sites": 6}, "notes_on_hse06": ["At 4 of the 6 sites a carrier lies mainly on the film's atoms beyond the defect's first neighbours at charge −1, in a trap that the film has anyway or that the defect made.", "At 2 of the 6 sites the spin changes on the atoms beside the Cd, and hardly on the Cd itself."]}, {"charges": "0/−2", "above_valence_edge_in_hse06_ev": {"mean": 1.89, "standard_deviation": 0.15, "sites": 6}, "below_conduction_edge_in_hse06_ev": {"mean": 2.35, "standard_deviation": 0.16, "sites": 6}, "above_valence_edge_by_site_in_hse06_ev": [1.68, 1.79, 2.05, 2.0, 1.83, 2.01], "above_valence_edge_in_r2scan_ev": {"mean": 1.1, "standard_deviation": 0.13, "sites": 6}}], "vertical_levels": [{"from_charge": "−1", "to_charge": "−2", "above_valence_edge_in_hse06_ev": {"mean": 2.76, "standard_deviation": 0.09, "sites": 2}, "below_conduction_edge_in_hse06_ev": {"mean": 1.51, "standard_deviation": 0.09, "sites": 2}, "above_valence_edge_by_site_in_hse06_ev": [2.69, 2.82, null, null, null, null], "notes_on_hse06": ["At 4 of the 6 sites there is no value, as a carrier lay away from the defect, the orbital nearest the gap wasn't the defect's, the changed state wasn't found on it, or a calculation failed. The mean leaves such sites out."]}], "states_in_hse06": [{"charge": "0", "sites_by_where_its_carriers_lie": {"on or beside the defect": 6}, "sites_where_it_is_the_lowest_of_the_charges_tried_somewhere_in_the_gap": 6, "sites_by_unpaired_electrons": {"0": 6}, "sites_with_a_new_bond_between_anions": {"O–O": 6}, "bonds_of_the_added_Cd": {"O": {"mean_number": 5.3, "mean_length_angstrom": 2.28}}, "formation_energy_in_r2scan_ev": {"mean": 7.91, "standard_deviation": 0.39, "sites": 6}}, {"charge": "−1", "sites_by_where_its_carriers_lie": {"some trapped elsewhere in the film": 4, "on or beside the defect": 2}, "sites_where_it_is_the_lowest_of_the_charges_tried_somewhere_in_the_gap": 0, "sites_by_unpaired_electrons": {"1": 6}, "sites_by_element_with_most_spin": {"O": 6}, "the_guests_spin_and_bonds_are_of": "the 2 of these sites with no carrier elsewhere", "spin_on_the_added_Cd_where_the_state_has_unpaired_electrons": {"mean": 0.0, "standard_deviation": 0.0, "sites": 2}, "bonds_of_the_added_Cd": {"O": {"mean_number": 6.0, "mean_length_angstrom": 2.28}}, "formation_energy_in_r2scan_ev": {"mean": 9.51, "standard_deviation": 0.38, "sites": 6}}, {"charge": "−2", "sites_where_it_is_the_lowest_of_the_charges_tried_somewhere_in_the_gap": 6, "sites_by_unpaired_electrons": {"0": 6}, "bonds_of_the_added_Cd": {"O": {"mean_number": 5.0, "mean_length_angstrom": 2.23}}, "formation_energy_in_r2scan_ev": {"mean": 10.11, "standard_deviation": 0.29, "sites": 6}}], "film": {"cells": 6, "atoms_in_a_cell": {"O": 72, "Ti": 36}, "atoms_of_all_its_cells_by_number_of_bonds_in_r2scan": {"O": {"2": 92, "3": 292, "4": 48}, "Ti": {"4": 3, "5": 57, "6": 137, "7": 19}}, "density_in_r2scan_rvv10_g_per_cm3": 3.85, "static_dielectric_constant_in_r2scan": 33.0, "electronic_dielectric_constant_in_r2scan": 5.6, "gap_in_hse06_ev": 4.24, "gap_in_r2scan_ev": 2.98, "cells_found_to_trap_one_hole_stably_with_nothing_added_in_hse06": "6 of 6", "level_of_that_hole_above_valence_edge_in_hse06_ev": {"mean": 1.12, "standard_deviation": 0.08, "sites": 6}, "cells_found_to_trap_one_electron_stably_with_nothing_added_in_hse06": "6 of 6", "level_of_that_electron_above_valence_edge_in_hse06_ev": {"mean": 3.54, "standard_deviation": 0.08, "sites": 6}}, "run_times": ["a batch of r²SCAN relaxations in our DFT code, 94 runs (108 atoms): 12 to 554 s each on 16 vCPUs (AMD EPYC).", "a batch of HSE06 relaxations in our DFT code, 46 runs (108 atoms): 41 to 981 s each on 16 vCPUs (AMD EPYC, Intel Xeon).", "a batch of HSE06 single points in our DFT code, 2 runs (108 atoms): 41 to 46 s each on 16 vCPUs (AMD EPYC)."]}